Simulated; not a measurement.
{"formula": "Bi4O5I2", "space_group": "P2_1", "property": "relaxed structure and formation energy", "method": {"name": "r²SCAN", "program": "dft", "known_error": "On oxides and halides in our tests, it missed measured formation enthalpies by 0.07 eV per atom and volumes by 1% on average. Its competing phases and elements may have used any of our builds. Put on one zero, their energies agreed within 0.13 meV per atom in nine of ten, but about one magnetic run in fifty ended in another state."}, "notes": ["A learned potential took the relaxation's first steps, and DFT finished it. No distortion of lower symmetry was looked for, except any that an order of spins or orbitals brings, so the crystal may be unstable against one.", "The values with spin–orbit coupling rest on a further run, with no atom moved. All the others leave it out. In our tests on four compounds of Pb, formation energies lay 0.12 eV per atom below measured enthalpies on average without the coupling, and 0.03 below with it.", "The hull is built from a list of measured and predicted phases of these elements, in the same method. Most of those were relaxed by a learned potential and then loosely by DFT, which in a few left the potential's cell as it was.", "Without spin–orbit coupling, which lowers free atoms of Tl, Pb, Bi and Po, the cohesive energy is too high.", "A label such as Bi1 counts that element's sites, in the structure's order.", "The formation energy is relative to rhombohedral Bi, O₂ molecules and solid I₂.", "Our list of phases has no other structure of this formula, so none was compared.", "With spin–orbit coupling a gap in r²SCAN is usually too narrow, so it needn't be nearer the real one than the gap without."], "caution": "Some of these results are doubtful; see the notes after them.", "structure": {"cell": {"a": 11.437, "b": 5.74, "c": 15.093, "beta": 100.44}, "sites": [["Bi", "2a", 0.0745, 0, 0.2132], ["Bi", "2a", 0.0891, 0.0294, 0.957], ["Bi", "2a", 0.1213, 0.9126, 0.7031], ["Bi", "2a", 0.233, 0.4294, 0.3617], ["Bi", "2a", 0.2293, 0.4679, 0.1126], ["Bi", "2a", 0.27, 0.4143, 0.8533], ["Bi", "2a", 0.4081, 0.9193, 0.296], ["Bi", "2a", 0.427, 0.917, 0.5398], ["O", "2a", 0.0556, 0.366, 0.2788], ["O", "2a", 0.0803, 0.7049, 0.0875], ["O", "2a", 0.0828, 0.2025, 0.0931], ["O", "2a", 0.1403, 0.1549, 0.8092], ["O", "2a", 0.1375, 0.655, 0.8043], ["O", "2a", 0.1809, 0.3802, 0.9638], ["O", "2a", 0.2566, 0.165, 0.2574], ["O", "2a", 0.2546, 0.6803, 0.2597], ["O", "2a", 0.4239, 0.1557, 0.4192], ["O", "2a", 0.4252, 0.6768, 0.4197], ["I", "2a", 0.1015, 0.8878, 0.4383], ["I", "2a", 0.2753, 0.41, 0.615], ["I", "2a", 0.3775, 0.8998, 0.0437], ["I", "2a", 0.445, 0.9119, 0.7776]], "relaxed_in": "r²SCAN", "before_relaxation": {"source": "a measured one from the Crystallography Open Database", "space_group": "P2_1", "cell": {"a": 11.263, "b": 5.698, "c": 14.944, "beta": 99.81}, "sites": [["Bi", "2a", 0.0723, 0, 0.2139], ["Bi", "2a", 0.0905, 0.0283, 0.9541], ["Bi", "2a", 0.1269, 0.922, 0.7015], ["Bi", "2a", 0.2299, 0.4365, 0.3637], ["Bi", "2a", 0.2311, 0.4668, 0.1125], ["Bi", "2a", 0.275, 0.4253, 0.853], ["Bi", "2a", 0.4087, 0.9264, 0.2948], ["Bi", "2a", 0.4247, 0.9245, 0.5403], ["O", "2a", 0.054, 0.3749, 0.281], ["O", "2a", 0.079, 0.7059, 0.086], ["O", "2a", 0.082, 0.2029, 0.092], ["O", "2a", 0.142, 0.1639, 0.809], ["O", "2a", 0.143, 0.6719, 0.808], ["O", "2a", 0.183, 0.3909, 0.962], ["O", "2a", 0.254, 0.1709, 0.259], ["O", "2a", 0.254, 0.6889, 0.261], ["O", "2a", 0.423, 0.1669, 0.416], ["O", "2a", 0.427, 0.6799, 0.419], ["I", "2a", 0.1, 0.9006, 0.441], ["I", "2a", 0.2754, 0.4203, 0.6148], ["I", "2a", 0.3805, 0.9093, 0.0437], ["I", "2a", 0.4465, 0.922, 0.7787]]}}, "values": {"formation_energy_eV_per_atom": -1.2, "energy_above_hull_meV_per_atom": 0, "cohesive_energy_eV_per_atom": 3.55, "band_gap_eV": 2.74, "gap_is_direct": false, "least_direct_gap_eV": 2.85, "density_g_per_cm3": 7.97, "volume_Å3_per_atom": 22.15, "magnetic_order": "none", "formation_energy_with_spin_orbit_eV_per_atom": -1.036, "band_gap_with_spin_orbit_eV": 2.15, "least_direct_gap_with_spin_orbit_eV": 2.22, "dimensions_of_bonding": 3, "is_polar": true, "nearest_neighbours_Å": {"Bi–O": 2.08, "Bi–I": 3.28}, "neighbours": {"Bi1 and Bi2": "6 O at 2.17 to 2.75 Å and 1 I at 3.40 to 3.42 Å [more O from 3.13 Å]", "Bi3": "3 O (1 at 2.10 and 2 at 2.11 Å), 5 Bi at 3.64 to 3.99 Å and 5 I at 3.67 to 4.06 Å [1 more I at 4.26 Å]", "Bi4": "5 O (3 at 2.15 to 2.24 and 2 at 2.63 to 2.70 Å), 3 I (1 at 3.34, 1 at 3.73 and 1 at 3.77 Å) and 4 Bi at 3.59 to 3.78 Å", "Bi5": "5 O at 2.16 to 2.77 Å, 3 I (1 at 3.28, 1 at 3.81 and 1 at 3.90 Å) and 4 Bi at 3.61 to 3.76 Å [1 more O at 3.52 Å]", "Bi6": "3 O (1 at 2.08 and 2 at 2.12 Å), 1 Bi at 3.58 Å and 3 I (1 at 3.61, 1 at 3.78 and 1 at 3.80 Å) [3 more I at 4.03 to 4.15 Å]", "Bi7": "4 O at 2.22 to 2.31 Å, 4 I at 3.57 to 3.76 Å and 4 Bi at 3.65 to 3.82 Å [1 more I at 4.44 Å]", "Bi8": "4 O (1 at 2.25 and 3 at 2.27 Å), 4 I at 3.56 to 3.76 Å and 3 Bi (2 at 3.63 and 1 at 3.65 Å) [1 more I at 4.47 Å]", "O1 and O6": "3 Bi at 2.11 to 2.35 Å", "O2 and O8": "4 Bi (2 at 2.15 to 2.22 and 2 at 2.50 to 2.75 Å, the nearest two 113 to 115° apart)", "O3, O7, O9 and O10": "4 Bi (3 at 2.17 to 2.31 and 1 at 2.63 to 2.77 Å)", "O4 and O5": "3 Bi (2 at 2.08 to 2.12 and 1 at 2.51 to 2.55 Å, the nearest two 132 to 133° apart)", "I1": "6 Bi at 3.34 to 4.06 Å", "I2 and I4": "7 Bi at 3.56 to 3.81 Å", "I3": "4 Bi at 3.28 to 3.90 Å"}, "lowest_mixture_of_other_formulas": [{"formula": "Bi3O4I", "space_group": "Pna2_1", "share_of_atoms": 0.727, "formation_energy_eV_per_atom": -1.241, "structure_is_by_analogy": true}, {"formula": "BiOI", "space_group": "P4/nmm", "share_of_atoms": 0.273, "formation_energy_eV_per_atom": -1.048, "structure_is_from": "the Materials Project"}], "energy_above_that_mixture_meV_per_atom": -11}, "measured": ["Measured at an unlisted temperature: a = 11.263 Å, b = 5.698 Å, c = 14.944 Å and β = 99.81° (Zeitschrift für Kristallographie 217, 256, 2002; COD 8104103). The relaxed volume is 3.1% larger. In the measured cell, the relaxed fractional coordinates put every atom within 0.10 Å of its measured place.", "The measured optical gap is 2.39 eV, from a Tauc plot for an indirect gap, at an unstated temperature, by diffuse reflectance, on a powder of nanosheets, taken here to be of the form with space group P2_1 (Yin et al., RSC Advances, 2019).", "Measured: optical gap 2.18 eV (monoclinic, previously reported value).", "Measured: volume 21.48 Å³/atom (diffraction)."], "notes_on_the_results": {"notes": ["Through its 3 to 6 O and 1 to 5 I, each Bi shares faces with 1 to 5 Bi, edges with 3 to 8 Bi, and corners with 4 to 12 Bi.", "The relaxed crystal is itself among the listed phases, one from the Materials Project, and the Materials Project or the COD lists a sample in its space group.", "No moments survive from a start with parallel spins.", "The band gap is indirect, from a point near k = (0.06, 0.47, −0.08) to the zone-boundary point k = (0.5, 0, −0.5). The least direct gap lies at the zone-boundary point k = (0.5, 0, −0.5). Here k is in the reciprocal axes of the conventional cell.", "Its band edges weren't searched for again with spin–orbit coupling, so its gap with that may be too wide.", "Without spin–orbit coupling, a wide gap in r²SCAN of an oxide of Bi is typically within about 10% of the measured edge of absorption."]}, "run_times": {"relaxation_and_ground_state": ["The learned potential PET-MAD, first guess at the structure, which DFT may not use (44 atoms): 22 s on 4 vCPUs (AMD EPYC).", "r²SCAN single point (44 atoms, 12 k-points, spin-polarised): 20 s on 16 vCPUs (AMD EPYC).", "r²SCAN single point (44 atoms, 8 k-points): 30 s on 4 vCPUs (Intel Xeon).", "r²SCAN relaxation, 2 runs (44 atoms): 28 s (48 k-points, 2 steps) and 37 s (12 k-points, 8 steps) on 16 vCPUs (AMD EPYC).", "r²SCAN single point with band energies, 3 runs (44 atoms, 12 k-points): from 31 s (bands at 24 k-points) to 76 s (bands at 37 k-points) on 16 vCPUs, summing to 2.7 min.", "r²SCAN+SOC single point with band energies (44 atoms, 8 k-points, bands at 11 k-points): 93 s on 16 vCPUs (AMD EPYC).", "Together these used 95 vCPU-minutes."]}}